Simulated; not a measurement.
{"material": "amorphous Sc₀.₆Zr₀.₄O₁.₇ on SiGe", "family": "amorphous insulators on silicon, germanium and other cubic channels", "design": {"channel": "SiGe", "host": "Sc", "guest": "Zr", "share": 0.4, "nitrogen": 0}, "what": "one periodic stack of amorphous Sc₀.₆Zr₀.₄O₁.₇ and SiGe(001), with two interfaces", "formula": "Sc26Zr17Ge44O89Si44", "method": "A stack is periodic, with two abrupt interfaces on SiGe(001), and has no native oxide, interlayer, hydrogen or fixed charge. The insulator has just enough extra anions to take the electrons of the faces' cut bonds. The channel is an unstrained, ordered cell of eight atoms, and not a random alloy. The insulator was melted and quenched between the faces by the learned potential PET-MAD, with every mass set to 25 u, under restraints that keep the channel whole, its back bonds free of anions, the anions apart and the film unpolarised. Then r²SCAN relaxed it for up to about eight steps at one k-point, with the channel's inner planes held, and lined up the two sides by the potentials at their atoms. The insulator's edges are medians over 6 cells of the glass alone, which PET-MAD quenched and r²SCAN relaxed. They are from PBE0 with 1/ε∞ of exact exchange, in one snapshot of PET-MAD's zero-point and 300 K vibrations. The channel's edges are HSE06's at r²SCAN's lattice, with the valence edge raised as spin–orbit coupling raises r²SCAN's. The code is our DFT code, but for the channel's lattice and spin–orbit shift and the glass's ε∞, which are VASP's.", "check_against_measurements": {"summary": "This method failed its check, against internal photoemission from one group on 12 channels and photoemission from seven groups on silicon. Between channels, a change in the insulator's conduction edge over the channel's valence edge was 0.68 eV off (root mean square), where 0.5 was allowed and predicting no change gives 0.70. A change of insulator was 0.69 eV off for electrons, against 0.64, and 0.87 for holes, against 0.92. Without silica, both were about twice as far off as predicting no change. Against internal photoemission, the conduction edges of insulators other than silica lay 0.5 eV too low on silicon, on average, and 0.5 eV too high on germanium. Barriers for holes were 0.7 eV too high on average, and Al₂O₃'s and HfO₂'s on silicon 0.9 to 2.3 eV too high. Nine of the alloy channels weren't compared, SiGe among them. The channel's gap, which the barrier for electrons subtracts, is unchecked, as are the density, the permittivity and the bonds.", "properties": {}}, "caveats": ["The potential feels no long-range field, and it sets where the ions near the interface end up, and so the interface's dipole. Melting eight pairs again in r²SCAN moved their mean barriers by up to 0.7 eV, and the standard errors leave that out.", "A stack has a gap if r²SCAN gives it over 0.3 eV at its one k-point. The others are averaged in, and the mean is unsound if they are the majority.", "By our own rule, a cell is partly crystallised if its cations' strongest Bragg peak is over half a perfect crystal's. Glassy ones have 0.15 to 0.4 of it, and some lie between.", "The hybrid's gaps of these glasses can miss those of real films by about 2 eV either way. Silica's is 9.9 eV against a measured 8.9 (Afanas'ev and Stesmans, 2000)."], "this_stack": {"electron_barrier_ev": 1.801, "hole_barrier_ev": 2.954, "r2scan_gap_at_one_k_point_ev": 1.258}, "mean_of_all_stacks": {"electron_barrier_ev": 1.908, "hole_barrier_ev": 2.847, "percent_with_a_gap": 100.0}, "partly_crystallised": false, "strongest_bragg_peak_of_the_cations": 0.343, "mean_atom_of_the_channel_faces": {"bonds_to_insulator_anions": 2.062, "bonds_to_insulator_cations": 0.0, "bonds_along_the_face": 0.0, "share_with_under_four_bonds": 0.062}, "largest_force_left_ev_angstrom": 0.12, "quench_ps": 14.4, "structure_from_learned_potential": {"lattice_angstrom": [[11.106, 0.0, 0.0], [0.0, 11.106, 0.0], [0.0, 0.0, 29.868]], "sites_fractional": [["Si", 0.0078, 0.9627, 0.4785], ["Ge", 0.2762, 0.2791, 0.4649], ["Si", 0.985, 0.4911, 0.4617], ["Ge", 0.2919, 0.784, 0.4713], ["Si", 0.5092, 0.9916, 0.4609], ["Ge", 0.7606, 0.3017, 0.4601], ["Si", 0.4901, 0.4893, 0.47], ["Ge", 0.7605, 0.7714, 0.4771], ["Si", 0.126, 0.3827, 0.4182], ["Ge", 0.3852, 0.1287, 0.4196], ["Si", 0.1302, 0.8706, 0.4235], ["Ge", 0.3905, 0.6324, 0.4234], ["Si", 0.6187, 0.3994, 0.4148], ["Ge", 0.8802, 0.1497, 0.4183], ["Si", 0.6391, 0.8723, 0.418], ["Ge", 0.8792, 0.6444, 0.4218], ["Si", 0.0114, 0.2589, 0.3701], ["Ge", 0.2468, 0.0039, 0.3748], ["Si", 0.0108, 0.7521, 0.3732], ["Ge", 0.2534, 0.511, 0.3741], ["Si", 0.507, 0.2545, 0.3722], ["Ge", 0.7536, 0.0068, 0.373], ["Si", 0.5094, 0.7526, 0.3729], ["Ge", 0.7554, 0.5159, 0.3718], ["Si", 0.1223, 0.125, 0.3254], ["Ge", 0.3778, 0.375, 0.3254], ["Si", 0.1223, 0.625, 0.3254], ["Ge", 0.3778, 0.875, 0.3254], ["Si", 0.6223, 0.125, 0.3254], ["Ge", 0.8778, 0.375, 0.3254], ["Si", 0.6223, 0.625, 0.3254], ["Ge", 0.8778, 0.875, 0.3254], ["Si", 0.0027, 0.0, 0.2789], ["Ge", 0.2472, 0.25, 0.2789], ["Si", 0.0027, 0.5, 0.2789], ["Ge", 0.2472, 0.75, 0.2789], ["Si", 0.5027, 0.0, 0.2789], ["Ge", 0.7472, 0.25, 0.2789], ["Si", 0.5027, 0.5, 0.2789], ["Ge", 0.7472, 0.75, 0.2789], ["Si", 0.1223, 0.375, 0.2324], ["Ge", 0.3778, 0.125, 0.2324], ["Si", 0.1223, 0.875, 0.2324], ["Ge", 0.3778, 0.625, 0.2324], ["Si", 0.6223, 0.375, 0.2324], ["Ge", 0.8778, 0.125, 0.2324], ["Si", 0.6223, 0.875, 0.2324], ["Ge", 0.8778, 0.625, 0.2324], ["Si", 0.0027, 0.25, 0.1859], ["Ge", 0.2472, 0.0, 0.1859], ["Si", 0.0027, 0.75, 0.1859], ["Ge", 0.2472, 0.5, 0.1859], ["Si", 0.5027, 0.25, 0.1859], ["Ge", 0.7472, 0.0, 0.1859], ["Si", 0.5027, 0.75, 0.1859], ["Ge", 0.7472, 0.5, 0.1859], ["Si", 0.1223, 0.125, 0.1394], ["Ge", 0.3778, 0.375, 0.1394], ["Si", 0.1223, 0.625, 0.1394], ["Ge", 0.3778, 0.875, 0.1394], ["Si", 0.6223, 0.125, 0.1394], ["Ge", 0.8778, 0.375, 0.1394], ["Si", 0.6223, 0.625, 0.1394], ["Ge", 0.8778, 0.875, 0.1394], ["Si", 0.004, 0.0022, 0.0889], ["Ge", 0.2413, 0.253, 0.0914], ["Si", 0.0001, 0.5052, 0.0936], ["Ge", 0.255, 0.7432, 0.0918], ["Si", 0.503, 0.9958, 0.0902], ["Ge", 0.7527, 0.2413, 0.0926], ["Si", 0.5013, 0.497, 0.0939], ["Ge", 0.7477, 0.7533, 0.0916], ["Si", 0.1023, 0.3736, 0.046], ["Ge", 0.3754, 0.1282, 0.0464], ["Si", 0.1359, 0.8726, 0.0459], ["Ge", 0.3824, 0.611, 0.0434], ["Si", 0.6191, 0.3676, 0.0504], ["Ge", 0.8738, 0.1242, 0.0393], ["Si", 0.622, 0.8644, 0.0408], ["Ge", 0.8902, 0.6402, 0.0454], ["Si", 0.9531, 0.2927, 0.9935], ["Ge", 0.2524, 0.0035, 0.9958], ["Si", 0.0441, 0.7358, 0.9965], ["Ge", 0.2256, 0.4988, 0.9988], ["Si", 0.5221, 0.2283, 0.0014], ["Ge", 0.735, 0.9993, 0.9883], ["Si", 0.5334, 0.7012, 0.9966], ["Ge", 0.7511, 0.4995, 0.0119], ["Zr", 0.8516, 0.4908, 0.8478], ["Zr", 0.2531, 0.5261, 0.6589], ["Sc", 0.3567, 0.8219, 0.9069], ["O", 0.5376, 0.8845, 0.7756], ["O", 0.8803, 0.4003, 0.4838], ["O", 0.3674, 0.6053, 0.6066], ["O", 0.1346, 0.1532, 0.5994], ["O", 0.1984, 0.4091, 0.607], ["O", 0.6827, 0.2992, 0.5119], ["O", 0.4484, 0.9358, 0.8736], ["O", 0.8587, 0.9923, 0.949], ["O", 0.0183, 0.3343, 0.5644], ["O", 0.7292, 0.8593, 0.8338], ["Sc", 0.6423, 0.9871, 0.7265], ["Sc", 0.831, 0.3333, 0.5597], ["Sc", 0.6279, 0.7316, 0.8046], ["Zr", 0.4225, 0.2752, 0.7091], ["O", 0.4294, 0.6828, 0.6931], ["O", 0.6863, 0.1538, 0.5864], ["O", 0.6389, 0.9423, 0.9386], ["Zr", 0.7862, 0.5277, 0.6369], ["O", 0.3674, 0.9577, 0.9562], ["Zr", 0.9232, 0.0465, 0.7265], ["O", 0.7756, 0.4191, 0.7895], ["Zr", 0.0235, 0.0045, 0.9108], ["O", 0.0932, 0.2341, 0.7845], ["O", 0.2473, 0.5244, 0.7865], ["O", 0.0244, 0.1346, 0.6778], ["Sc", 0.1684, 0.922, 0.8179], ["O", 0.8406, 0.7134, 0.6366], ["O", 0.1813, 0.8832, 0.8878], ["O", 0.8807, 0.1693, 0.5329], ["O", 0.2309, 0.2371, 0.5199], ["O", 0.1342, 0.6266, 0.9798], ["Sc", 0.1218, 0.6517, 0.7673], ["Zr", 0.3979, 0.8102, 0.7418], ["Zr", 0.5501, 0.5451, 0.7194], ["O", 0.9987, 0.1008, 0.4569], ["O", 0.8962, 0.9787, 0.5948], ["O", 0.4214, 0.0919, 0.5775], ["O", 0.8899, 0.5205, 0.579], ["Sc", 0.3429, 0.0064, 0.6385], ["O", 0.2413, 0.4281, 0.9455], ["O", 0.1521, 0.3898, 0.6901], ["O", 0.0155, 0.9686, 0.7801], ["O", 0.8707, 0.319, 0.6338], ["Sc", 0.1483, 0.3839, 0.7573], ["O", 0.1943, 0.9023, 0.6266], ["O", 0.253, 0.7903, 0.7775], ["O", 0.6377, 0.5966, 0.9793], ["O", 0.8476, 0.3946, 0.9822], ["Sc", 0.0538, 0.2884, 0.6425], ["Zr", 0.5175, 0.5036, 0.584], ["O", 0.5183, 0.6891, 0.8578], ["O", 0.399, 0.3775, 0.481], ["O", 0.8678, 0.9163, 0.4887], ["O", 0.447, 0.3411, 0.5765], ["O", 0.0166, 0.7999, 0.9491], ["O", 0.4115, 0.9368, 0.6932], ["O", 0.2626, 0.6707, 0.8755], ["O", 0.3978, 0.1778, 0.8669], ["O", 0.4585, 0.2526, 0.9526], ["Zr", 0.0638, 0.5071, 0.5675], ["O", 0.0687, 0.5436, 0.5023], ["O", 0.7206, 0.5144, 0.8889], ["O", 0.4686, 0.6446, 0.7759], ["O", 0.4139, 0.8527, 0.6013], ["O", 0.6386, 0.8598, 0.6773], ["O", 0.1148, 0.088, 0.8532], ["Zr", 0.3691, 0.5839, 0.8316], ["Zr", 0.8436, 0.5512, 0.7454], ["O", 0.3128, 0.2741, 0.7624], ["O", 0.3383, 0.1874, 0.6564], ["O", 0.9541, 0.7188, 0.74], ["Sc", 0.57, 0.584, 0.9075], ["O", 0.4693, 0.7156, 0.9478], ["Zr", 0.5072, 0.0659, 0.9188], ["O", 0.5783, 0.1316, 0.7675], ["O", 0.9467, 0.338, 0.8578], ["O", 0.8889, 0.0881, 0.8719], ["O", 0.2152, 0.338, 0.8628], ["O", 0.5959, 0.2348, 0.6903], ["O", 0.4486, 0.4707, 0.8772], ["O", 0.7965, 0.9242, 0.7521], ["O", 0.0096, 0.4998, 0.7725], ["O", 0.1186, 0.6419, 0.614], ["O", 0.0638, 0.7475, 0.8205], ["Sc", 0.7274, 0.2125, 0.6469], ["O", 0.2503, 0.7452, 0.5257], ["Sc", 0.2573, 0.7561, 0.5898], ["Zr", 0.8923, 0.8285, 0.8023], ["O", 0.1354, 0.0539, 0.9609], ["Sc", 0.0476, 0.006, 0.6285], ["Sc", 0.5062, 0.9408, 0.5549], ["O", 0.7183, 0.4562, 0.7001], ["Sc", 0.2965, 0.2456, 0.5891], ["O", 0.6083, 0.605, 0.6349], ["Sc", 0.0613, 0.167, 0.5351], ["Sc", 0.5575, 0.2142, 0.5485], ["Sc", 0.4983, 0.0411, 0.8189], ["Sc", 0.0784, 0.3889, 0.9019], ["O", 0.5302, 0.3933, 0.7537], ["O", 0.4102, 0.4414, 0.6793], ["O", 0.5821, 0.0556, 0.504], ["O", 0.9422, 0.8618, 0.8721], ["Zr", 0.0758, 0.7229, 0.888], ["O", 0.535, 0.5436, 0.5182], ["O", 0.9634, 0.896, 0.6754], ["O", 0.7728, 0.0601, 0.6797], ["O", 0.6635, 0.9008, 0.5813], ["O", 0.6235, 0.0897, 0.8686], ["O", 0.4181, 0.896, 0.4894], ["Zr", 0.0016, 0.7137, 0.6724], ["Sc", 0.7585, 0.9699, 0.8861], ["Sc", 0.7871, 0.0214, 0.547], ["O", 0.0203, 0.2706, 0.9469], ["O", 0.1685, 0.6497, 0.6993], ["Sc", 0.7854, 0.8896, 0.6387], ["O", 0.8236, 0.6504, 0.8111], ["O", 0.6769, 0.411, 0.5959], ["Sc", 0.9524, 0.1855, 0.8224], ["O", 0.8447, 0.1801, 0.7625], ["O", 0.9297, 0.5421, 0.6817], ["O", 0.0813, 0.9868, 0.5237], ["O", 0.6827, 0.6548, 0.7432], ["O", 0.0024, 0.5549, 0.8872], ["Sc", 0.3589, 0.3347, 0.904], ["Zr", 0.2487, 0.188, 0.8211], ["Sc", 0.6823, 0.2852, 0.7543], ["O", 0.314, 0.0256, 0.799], ["O", 0.6187, 0.1283, 0.9819], ["Sc", 0.5232, 0.7653, 0.645]]}, "structure_after_r2scan": {"lattice_angstrom": [[11.106, 0.0, 0.0], [0.0, 11.106, 0.0], [0.0, 0.0, 29.868]], "sites_fractional": [["Si", 0.9995, 0.9559, 0.4798], ["Ge", 0.2691, 0.275, 0.4642], ["Si", 0.9786, 0.486, 0.462], ["Ge", 0.2841, 0.7793, 0.4695], ["Si", 0.5034, 0.9867, 0.4601], ["Ge", 0.7565, 0.2943, 0.4608], ["Si", 0.4836, 0.4838, 0.4689], ["Ge", 0.7551, 0.7652, 0.4783], ["Si", 0.1209, 0.3798, 0.418], ["Ge", 0.3814, 0.1272, 0.4196], ["Si", 0.1236, 0.8681, 0.4238], ["Ge", 0.3868, 0.63, 0.4227], ["Si", 0.6166, 0.394, 0.4154], ["Ge", 0.8763, 0.1455, 0.4192], ["Si", 0.6352, 0.8682, 0.4184], ["Ge", 0.875, 0.64, 0.422], ["Si", 0.0073, 0.2548, 0.3703], ["Ge", 0.244, 0.0004, 0.3747], ["Si", 0.0063, 0.7485, 0.373], ["Ge", 0.2506, 0.5075, 0.3736], ["Si", 0.5047, 0.2525, 0.3719], ["Ge", 0.7513, 0.003, 0.3734], ["Si", 0.507, 0.7513, 0.3723], ["Ge", 0.7526, 0.5118, 0.3718], ["Si", 0.1223, 0.125, 0.3254], ["Ge", 0.3778, 0.375, 0.3254], ["Si", 0.1223, 0.625, 0.3254], ["Ge", 0.3778, 0.875, 0.3254], ["Si", 0.6223, 0.125, 0.3254], ["Ge", 0.8778, 0.375, 0.3254], ["Si", 0.6223, 0.625, 0.3254], ["Ge", 0.8778, 0.875, 0.3254], ["Si", 0.0027, 0.0, 0.2789], ["Ge", 0.2472, 0.25, 0.2789], ["Si", 0.0027, 0.5, 0.2789], ["Ge", 0.2472, 0.75, 0.2789], ["Si", 0.5027, 0.0, 0.2789], ["Ge", 0.7472, 0.25, 0.2789], ["Si", 0.5027, 0.5, 0.2789], ["Ge", 0.7472, 0.75, 0.2789], ["Si", 0.1223, 0.375, 0.2324], ["Ge", 0.3778, 0.125, 0.2324], ["Si", 0.1223, 0.875, 0.2324], ["Ge", 0.3778, 0.625, 0.2324], ["Si", 0.6223, 0.375, 0.2324], ["Ge", 0.8778, 0.125, 0.2324], ["Si", 0.6223, 0.875, 0.2324], ["Ge", 0.8778, 0.625, 0.2324], ["Si", 0.0027, 0.25, 0.1859], ["Ge", 0.2472, 0.0, 0.1859], ["Si", 0.0027, 0.75, 0.1859], ["Ge", 0.2472, 0.5, 0.1859], ["Si", 0.5027, 0.25, 0.1859], ["Ge", 0.7472, 0.0, 0.1859], ["Si", 0.5027, 0.75, 0.1859], ["Ge", 0.7472, 0.5, 0.1859], ["Si", 0.1223, 0.125, 0.1394], ["Ge", 0.3778, 0.375, 0.1394], ["Si", 0.1223, 0.625, 0.1394], ["Ge", 0.3778, 0.875, 0.1394], ["Si", 0.6223, 0.125, 0.1394], ["Ge", 0.8778, 0.375, 0.1394], ["Si", 0.6223, 0.625, 0.1394], ["Ge", 0.8778, 0.875, 0.1394], ["Si", 0.0026, 0.0025, 0.0894], ["Ge", 0.2416, 0.2521, 0.092], ["Si", 0.0001, 0.5046, 0.0937], ["Ge", 0.2547, 0.7422, 0.0921], ["Si", 0.5021, 0.9937, 0.0903], ["Ge", 0.7521, 0.2413, 0.0928], ["Si", 0.5, 0.4963, 0.094], ["Ge", 0.7484, 0.7515, 0.092], ["Si", 0.1016, 0.3711, 0.0465], ["Ge", 0.3727, 0.1249, 0.0465], ["Si", 0.1331, 0.8706, 0.0466], ["Ge", 0.3792, 0.6081, 0.0429], ["Si", 0.6165, 0.3653, 0.0505], ["Ge", 0.8717, 0.1222, 0.0392], ["Si", 0.6206, 0.8595, 0.0409], ["Ge", 0.8894, 0.6385, 0.045], ["Si", 0.9524, 0.2905, 0.9956], ["Ge", 0.2494, 0.9978, 0.9962], ["Si", 0.0434, 0.7337, 0.9971], ["Ge", 0.2212, 0.4956, 0.9989], ["Si", 0.5208, 0.2232, 0.0024], ["Ge", 0.7334, 0.9937, 0.9905], ["Si", 0.5319, 0.6959, 0.9968], ["Ge", 0.7503, 0.496, 0.0135], ["Zr", 0.8466, 0.4807, 0.8471], ["Zr", 0.2414, 0.516, 0.6582], ["Sc", 0.3512, 0.8114, 0.9077], ["O", 0.5282, 0.8749, 0.776], ["O", 0.8741, 0.3953, 0.4838], ["O", 0.3539, 0.5958, 0.6062], ["O", 0.1237, 0.1446, 0.5986], ["O", 0.185, 0.3986, 0.6072], ["O", 0.6742, 0.2913, 0.512], ["O", 0.4462, 0.9237, 0.8755], ["O", 0.8553, 0.986, 0.9503], ["O", 0.0047, 0.3237, 0.5643], ["O", 0.7211, 0.8499, 0.8352], ["Sc", 0.6371, 0.9773, 0.7287], ["Sc", 0.8168, 0.3213, 0.5616], ["Sc", 0.6184, 0.7234, 0.8056], ["Zr", 0.4099, 0.2674, 0.7083], ["O", 0.4208, 0.6727, 0.6937], ["O", 0.6777, 0.1523, 0.5869], ["O", 0.6354, 0.9363, 0.9412], ["Zr", 0.7708, 0.5235, 0.6365], ["O", 0.363, 0.9473, 0.9569], ["Zr", 0.9158, 0.0347, 0.726], ["O", 0.766, 0.4101, 0.7893], ["Zr", 0.0187, 0.9939, 0.9123], ["O", 0.0866, 0.2242, 0.7854], ["O", 0.237, 0.5157, 0.7874], ["O", 0.0153, 0.122, 0.677], ["Sc", 0.1596, 0.9133, 0.818], ["O", 0.8291, 0.7064, 0.6363], ["O", 0.1753, 0.8732, 0.8877], ["O", 0.8684, 0.1602, 0.5325], ["O", 0.2205, 0.2318, 0.519], ["O", 0.1337, 0.6259, 0.9794], ["Sc", 0.1118, 0.6421, 0.7672], ["Zr", 0.3878, 0.801, 0.7421], ["Zr", 0.5376, 0.5358, 0.7208], ["O", 0.9938, 0.0949, 0.4584], ["O", 0.879, 0.9702, 0.5947], ["O", 0.4103, 0.0844, 0.5765], ["O", 0.8758, 0.5092, 0.5795], ["Sc", 0.3269, 0.9971, 0.6374], ["O", 0.2368, 0.422, 0.946], ["O", 0.1421, 0.379, 0.6906], ["O", 0.0064, 0.9612, 0.7811], ["O", 0.8596, 0.3058, 0.6348], ["Sc", 0.1385, 0.3745, 0.7583], ["O", 0.1803, 0.8918, 0.6254], ["O", 0.2377, 0.7861, 0.7743], ["O", 0.6358, 0.5914, 0.9801], ["O", 0.8466, 0.3915, 0.9839], ["Sc", 0.0431, 0.2774, 0.6429], ["Zr", 0.5066, 0.4981, 0.5828], ["O", 0.5107, 0.6756, 0.8583], ["O", 0.3892, 0.3757, 0.4805], ["O", 0.859, 0.9114, 0.4891], ["O", 0.4358, 0.334, 0.5758], ["O", 0.0136, 0.7976, 0.9495], ["O", 0.3916, 0.9209, 0.6913], ["O", 0.2564, 0.6602, 0.8758], ["O", 0.3907, 0.1663, 0.8681], ["O", 0.4551, 0.2423, 0.9535], ["Zr", 0.0495, 0.4968, 0.5676], ["O", 0.0592, 0.5383, 0.5034], ["O", 0.7164, 0.5054, 0.8886], ["O", 0.4563, 0.6356, 0.7769], ["O", 0.3992, 0.8444, 0.6006], ["O", 0.625, 0.8527, 0.6787], ["O", 0.1086, 0.0783, 0.8537], ["Zr", 0.3615, 0.5694, 0.8331], ["Zr", 0.832, 0.5433, 0.7451], ["O", 0.3043, 0.2624, 0.7624], ["O", 0.3267, 0.1786, 0.6556], ["O", 0.9455, 0.7096, 0.7401], ["Sc", 0.5659, 0.5732, 0.9083], ["O", 0.4677, 0.7084, 0.9479], ["Zr", 0.5035, 0.0565, 0.9215], ["O", 0.5802, 0.118, 0.7721], ["O", 0.9412, 0.3275, 0.8577], ["O", 0.8835, 0.0775, 0.8731], ["O", 0.2115, 0.3302, 0.863], ["O", 0.5839, 0.2194, 0.6935], ["O", 0.4431, 0.4591, 0.8791], ["O", 0.7896, 0.9119, 0.7529], ["O", 0.9981, 0.49, 0.7731], ["O", 0.1052, 0.6318, 0.6137], ["O", 0.0567, 0.7382, 0.821], ["Sc", 0.716, 0.2029, 0.6487], ["O", 0.2473, 0.7406, 0.5244], ["Sc", 0.2438, 0.7465, 0.5885], ["Zr", 0.8839, 0.8185, 0.8034], ["O", 0.1336, 0.0487, 0.9606], ["Sc", 0.0342, 0.9961, 0.6258], ["Sc", 0.4905, 0.9315, 0.5539], ["O", 0.703, 0.4519, 0.699], ["Sc", 0.2855, 0.2381, 0.5883], ["O", 0.597, 0.6042, 0.6318], ["Sc", 0.0496, 0.1618, 0.5333], ["Sc", 0.5469, 0.2069, 0.5484], ["Sc", 0.4915, 0.0299, 0.8218], ["Sc", 0.0721, 0.3801, 0.902], ["O", 0.5188, 0.3824, 0.7544], ["O", 0.3996, 0.4327, 0.6794], ["O", 0.5747, 0.0462, 0.5047], ["O", 0.9352, 0.8515, 0.8729], ["Zr", 0.0695, 0.7139, 0.8885], ["O", 0.527, 0.5381, 0.5174], ["O", 0.9527, 0.8866, 0.6747], ["O", 0.7632, 0.0491, 0.6806], ["O", 0.6464, 0.8977, 0.5827], ["O", 0.6172, 0.0799, 0.8709], ["O", 0.4092, 0.8918, 0.4873], ["Zr", 0.9908, 0.7042, 0.6722], ["Sc", 0.7532, 0.9608, 0.888], ["Sc", 0.7717, 0.0145, 0.5464], ["O", 0.0164, 0.2654, 0.9484], ["O", 0.1572, 0.6381, 0.699], ["Sc", 0.7717, 0.881, 0.6389], ["O", 0.8154, 0.6415, 0.811], ["O", 0.6633, 0.4034, 0.5969], ["Sc", 0.9457, 0.1721, 0.8225], ["O", 0.8381, 0.1693, 0.7619], ["O", 0.9164, 0.5344, 0.6815], ["O", 0.0686, 0.9786, 0.5263], ["O", 0.6708, 0.6455, 0.7447], ["O", 0.9966, 0.5459, 0.887], ["Sc", 0.353, 0.3228, 0.9052], ["Zr", 0.2423, 0.1784, 0.8218], ["Sc", 0.6706, 0.2719, 0.7571], ["O", 0.3075, 0.0151, 0.8006], ["O", 0.6183, 0.1235, 0.9837], ["Sc", 0.5085, 0.7607, 0.6453]]}, "definitions": "The barrier for holes is the channel's valence edge less the insulator's, and that for electrons is the insulator's conduction edge less the channel's. By our own rule, the glass's valence edge passes over one filled level for every 20 anions, which in oxides usually puts it 0.2 to 0.7 eV under the highest, and with nitrogen can put it further. Its conduction edge passes over up to as many empty levels that are spread over fewer than ten atoms.", "run_times": ["r²SCAN and HSE06 on the channel's crystal in our DFT code (8 atoms): 40 s on 16 vCPUs (AMD EPYC).", "melt, quench and vibrations of the glass with PET-MAD, 6 runs (108 atoms): 1,836 to 2,384 s each on 4 vCPUs (AMD EPYC).", "r²SCAN relaxation of the glass in our DFT code, 6 runs (108 atoms): 117 to 609 s each on 16 vCPUs (AMD EPYC, Intel Xeon).", "levels of the glass in our DFT code, once with HSE06 and twice with dielectric-dependent PBE0, 6 runs (108 atoms): 247 to 283 s each on 16 vCPUs (AMD EPYC).", "melt and quench of the insulator on the channel with PET-MAD, 10 runs (220 atoms): 506 to 2,006 s each on 16 vCPUs (AMD EPYC, Intel Xeon).", "r²SCAN relaxation of the stack in our DFT code, 10 runs (220 atoms): 151 to 475 s each on 16 vCPUs (AMD EPYC, Intel Xeon)."]}